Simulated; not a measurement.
{"formula": "Ag3ScCl6", "space_group": "R-3", "property": "refractive index and optical absorption", "method": {"name": "r²SCAN by independent particles, moved to HSE06's gap, without excitons, local fields, phonons or spin–orbit coupling", "program": "dft", "known_error": "In our tests on 54 crystals with direct gaps over 1.2 eV, it missed the refractive index measured below the gap by 3% on average, while Abbe numbers were about a quarter too high, and absorption near the edge was often only half the measured."}, "notes": ["The onsets rest on HSE06's gap, which is too narrow in such halides, and leave out excitons, which lower a real edge and so take back part of that error. In our tests on five, that gap lay from 1.5 eV under the measured edge of absorption to 0.3 above it.", "Coordinates of k are in the reciprocal axes of the conventional cell.", "The remaining notes are on the crystal's structure and ground state.", "r²SCAN puts Cu's and Ag's filled d levels too high, so such a compound's gap is typically 1 to 2 eV too narrow, and can close."], "caution": "Some of these results are doubtful; see the notes after them.", "structure": {"cell": {"a": 6.806, "c": 17.672}, "sites": [["Ag", "3a", 0, 0, 0], ["Ag", "6c", 0, 0, 0.2929], ["Sc", "3b", 0, 0, 0.5], ["Cl", "18f", 0.0212, 0.3091, 0.5821]], "relaxed_in": "r²SCAN", "starting_structure": "a calculated one, made by putting other elements into a structure from the Materials Project or the Crystallography Open Database and relaxing it with the learned potential PET-OMat"}, "values": {"refractive_index_at_long_wavelengths": 1.93, "electronic_permittivity": 3.73, "refractive_index_at_589_nm": 1.98, "refractive_index_at_589_nm_by_polarisation": {"across c": 1.99, "along c": 1.97}, "birefringence_at_long_wavelengths": 0.021, "birefringence_at_589_nm": 0.022, "abbe_number": 25, "onset_of_direct_absorption_at_1_per_μm_eV": 4.37, "onset_above_band_gap_eV": 0.08, "onset_of_direct_absorption_at_10_per_μm_eV": 4.44, "direct_absorption_at_589_nm_per_μm": 0, "efficiency_of_an_ideal_solar_cell_0.5_μm_thick_by_direct_absorption_percent": 0.0}, "ground_state": {"method": "r²SCAN", "program": "dft", "energy_above_hull_meV_per_atom": 14, "magnetic_order": "none"}, "notes_on_the_results": {"notes": ["Every transition is moved up by 1.21 eV, which makes the least direct gap 4.34 eV, as in HSE06. The band gap in HSE06 is 4.30 eV, and without phonons nothing is absorbed between the two.", "The transition across r²SCAN's least direct gap, at the zone-boundary point k = (0, 0.5, 1), is forbidden or nearly so: its Kane energy 2|p|²/m is under 0.01 eV. The first transition at that point whose mean Kane energy is 1 eV or more lies 2.17 eV higher. But absorption is strong just above that gap, so the transition across the least direct gap doesn't describe the edge.", "Up to 11 eV, the mean ε₂, smoothed by 0.1 eV, has 5 peaks, of which the lowest in energy and the most prominent are 3.1 at 4.9 eV, 2.9 at 6.0 eV, 3.1 at 6.6 eV and 4.3 at 9.6 eV.", "Spin–orbit coupling, which is left out, narrows the band gap by 0.06 eV, and may move the onsets by as much."]}, "run_times": {"this_property": ["HSE06 single point with band energies (10 atoms, 3×3×3 k-mesh, bands at 4 k-points): 18 s on 16 vCPUs (AMD EPYC).", "r²SCAN single point with independent-particle optics (10 atoms, 4×4×4 k-mesh, 105 bands, k·p interpolation between the k-points): 20 s on 4 vCPUs (AMD EPYC).", "r²SCAN single point with independent-particle optics (10 atoms, 4×4×4 k-mesh, 1 k-point for the optics, 25 empty bands): 7 s on 4 vCPUs (AMD EPYC).", "Together these used 6.6 vCPU-minutes."]}}